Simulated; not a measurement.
{"formula": "NbN", "space_group": "Fm-3m", "property": "relaxed structure and ground state", "method": {"name": "vdW-DF-cx", "program": "VASP 6.6.1", "in_general": "The crystal is relaxed with density functional theory in VASP, a plane-wave PAW code, using vdW-DF-cx, a nonlocal van der Waals functional, with spin. DFT starts from a learned potential's guess (PET-MAD or PET-OMat) where that lies near the starting structure, and from the starting structure too where the guess goes far. A few collinear magnetic orders are tried wherever a moment survives, and the relaxation keeps the starting symmetry unless such an order lowers it. All this is at 0 K, for perfectly ordered crystals, without zero-point energy, spin–orbit coupling or a Hubbard U. VASP gives the energies, forces and stresses, and our own optimiser moves the atoms and the cell, with the stress corrected for the finite cutoff."}, "structure": {"cell": {"a": 4.391}, "sites": [["Nb", "4a", 0, 0, 0], ["N", "4b", 0.5, 0.5, 0.5]], "relaxed_in": "vdW-DF-cx", "starting_structure": "a measured one from the Crystallography Open Database", "before_relaxation": {"space_group": "Fm-3m", "cell": {"a": 4.382}, "sites": [["Nb", "4a", 0, 0, 0], ["N", "4b", 0.5, 0.5, 0.5]]}}, "values": {"volume_Å3_per_atom": 10.58, "density_g_per_cm3": 8.39, "formation_energy_eV_per_atom": -1.196, "band_gap_eV": 0.0, "magnetic_order": "none"}, "measured": ["Measured at an unlisted temperature: a = 4.382 Å (Yen et al., Journal of Applied Physics 38, 2268, 1967; COD 1539407). The relaxed volume is 0.6% larger."], "notes_on_the_results": {"notes": ["Relaxed NbN: space group Fm-3m, 2 atoms in the primitive cell, 10.58 Å³ per atom, 8.39 g/cm³", "Neighbours: Nb has 6 N at 2.20 Å and 12 Nb at 3.10 Å [NbN₆ octahedron]. N has 6 Nb at 2.20 Å.", "Formation energy: −1.196 eV per atom, from bcc Nb (space group Im-3m) and N₂ molecules.", "Magnetism: no moments. No lower state came from starting with parallel spins.", "Band gap (vdW-DF-cx): none, so it is a metal. The density of states at the Fermi level, averaged over about 0.1 eV, is 0.45 per eV per atom."]}, "run_times": {"this_calculation": ["VASP, vdW-DF-cx single point, 3 runs (2 atoms, light settings): from 12 s (12×12×12 k-mesh) to 18 s (6×6×6 k-mesh, spin-polarised) on 16 vCPUs (Intel Xeon), summing to 46 s.", "The learned potential PET-OMat, finite-difference Hessian to precondition DFT's relaxation, 2 runs (2 atoms): 10 to 14 s each on 4 vCPUs (AMD EPYC).", "VASP, vdW-DF-cx relaxation, 2 runs (2 atoms, 3 steps): 39 s (13×13×13 k-mesh) and 44 s (17×17×17 k-mesh) on 16 vCPUs.", "VASP, vdW-DF-cx single point with band energies (2 atoms, 2,000 k-points, bands at 177 k-points): 24 s on 16 vCPUs (AMD EPYC).", "Together these used 42 vCPU-minutes."]}}